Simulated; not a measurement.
{"formula": "MgCoP2O7", "space_group": "P-1", "property": "orbital make-up of the electronic states", "method": {"name": "r²SCAN+U (U = 2.3 eV on Co), with Löwdin's projections of the states", "program": "our DFT code", "known_error": "In our tests on eleven compounds of Cr to Ni, VASP's U, which acts on other orbitals than our DFT code's, gave the d states 1 to 9 points more of the valence edge, in one made the lowest empty state another band's, and moved the d states' centre up by up to 0.4 eV and the anion's p down by up to 0.6 in the five where those were compared, while another choice of orbitals often changes a share by 10 to 60% of itself."}, "notes": ["Our DFT code projects the states on free atoms' orbitals, made orthogonal by Löwdin's method, and our own script averages over energy, so counts and shares are approximate.", "A shell's centre is the mean energy of the middle 80% of its filled states, over all its element's atoms, and its marks are the means around their 10% and 90% points. Its count includes its share of the bonds, so a formally empty shell has one too.", "What a shell has below the lowest energy that is counted, as in the 2s bands of N, O and F, is left out, so its count can be short.", "Energies are from the valence-band top, and states are counted down to −12 eV. A shell may have gaps between its marks, so its centre is a mean and needn't be a level. Weight in a distant band can pull a mark far out, and the centre too.", "The U lowers the filled states of the shell that it acts on and raises the empty ones, so these figures depend on its size.", "The shares of the highest filled and the lowest empty state are means over any states that are degenerate with them. Those within 0.3 eV can differ, since a flatter band nearby can outweigh that state.", "The rest of the states lies in shells that aren't named, such as most elements' outer s, or in no orbital, as between the atoms. Most metals' empty p shells aren't projected on, so their neighbours' counts and shares take in part of that weight.", "The remaining notes are on the crystal's structure and ground state.", "In our tests on oxides, the gap in r²SCAN with a U missed measured ones by 0.5 eV on average, and was about as often too wide as too narrow.", "r²SCAN+U can choose the wrong magnetic order, or give one to a crystal that really has none."], "caution": "The crystal's structure or ground state is in some doubt; see the notes after the results.", "structure": {"cell": {"a": 6.18, "b": 6.538, "c": 6.917, "alpha": 79.02, "beta": 64.9, "gamma": 80.34}, "sites": [["Mg", "2i", 0.2006, 0.1565, 0.3742], ["Co", "2i", 0.4094, 0.3156, 0.6962], ["P", "2i", 0.1409, 0.6322, 0.1973], ["P", "2i", 0.2644, 0.8269, 0.7463], ["O", "2i", 0.0961, 0.9258, 0.6392], ["O", "2i", 0.0958, 0.7606, 0.9896], ["O", "2i", 0.1144, 0.3386, 0.6258], ["O", "2i", 0.222, 0.4084, 0.1547], ["O", "2i", 0.3129, 0.7479, 0.2274], ["O", "2i", 0.4119, 0.6328, 0.6476], ["O", "2i", 0.4392, 0.976, 0.7311]], "relaxed_in": "r²SCAN+U (U = 2.3 eV on Co)", "starting_structure": "a calculated one from the Materials Project"}, "values": {"filled_shells": {"Co 3d": {"electrons_per_atom": 7.2, "centre_eV": -2.37, "lower_mark_eV": -5.2, "upper_mark_eV": -0.3}, "P 3p": {"electrons_per_atom": 1.1, "centre_eV": -5.93, "lower_mark_eV": -9.4, "upper_mark_eV": -2.9}, "O 2p": {"electrons_per_atom": 5.1, "centre_eV": -3.57, "lower_mark_eV": -7.2, "upper_mark_eV": -1.1}}, "shares_within_0.3_eV_of_the_valence_band_top_percent": {"Co 3d": 58, "O 2p": 40, "the rest": 2}, "shares_within_0.3_eV_of_the_conduction_band_bottom_percent": {"Co 3d": 95, "O 2p": 3, "the rest": 2}, "shares_of_the_highest_filled_state_percent": {"Co 3d": 58, "O 2p": 41, "the rest": 1}, "shares_of_the_lowest_empty_state_percent": {"Co 3d": 96, "O 2p": 2, "the rest": 2}}, "ground_state": {"method": "r²SCAN+U", "program": "our DFT code", "energy_above_hull_meV_per_atom": 34, "magnetic_order": "antiferromagnetic"}, "notes_on_the_results": {"notes": ["The remaining notes are on the crystal's structure and ground state.", "Another structure of this formula, one from the Materials Project in space group P-1 too but with its atoms arranged differently, lies 34 meV per atom below the crystal.", "The electrons with a U may settle in several states, and this is the lowest that a search found in this cell."]}, "run_times": {"this_property": ["Our DFT code, r²SCAN+U single point with density of states (44 atoms, 36 k-points, 441-point k-mesh for the density of states, spin-polarised): 3.1 min on 16 vCPUs (AMD EPYC)."]}}